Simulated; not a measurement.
{"formula": "HfFe2B2", "space_group": "I4/mmm", "property": "magnetic ground state among collinear orders", "method": {"name": "r²SCAN", "program": "dft", "known_error": "On metals of V to Ni other than oxides and halides in our tests, it told rightly whether a magnet has a net moment or is an antiferromagnet in 82 of 96, made strong magnets' net moments 14% too large on average, and gave moments to 13 of 22 that have no magnetic order. Its competing phases and elements may have used any of our builds. Put on one zero, their energies agreed within 0.13 meV per atom in nine of ten, but about one magnetic run in fifty ended in another state."}, "notes": ["The moments are spins alone, and a site's is that within a sphere whose radius is about 0.4 of its atom's shortest bond.", "The values with spin–orbit coupling rest on a further run, with no atom moved and the spins started along c. All the others leave it out.", "The polarisation is averaged over about 0.1 eV.", "Moments that are too large can reverse the polarisation's sign, as they do in iron.", "r²SCAN puts the magnetic metals Cr, Fe and Co too low in energy beside many of their compounds, so one that has been made can seem unstable, most of all where that element is among its competing phases.", "In our tests r²SCAN made most magnetic metals' net moments too large, a few by over half. A weak moment can be several times too large, and even a large one may not be real."], "caution": "Some of these results are doubtful; see the notes after them.", "values": {"magnetic_order": "ferromagnetic", "kind_of_order_is_decided_in_this_method": false, "net_moment_μB_per_formula_unit": 3.95, "magnetisation_T": 0.88, "site_moments_μB": {"Hf": -0.04, "Fe": 2.06, "B": -0.05}, "spin_polarisation_at_fermi_level_percent": 14, "with_spin_orbit": {"sizes_of_spin_moments_μB": {"Fe": 2.08}, "net_spin_moment_μB_per_formula_unit": 3.97}, "without_it_on_the_same_k_points": {"sizes_of_spin_moments_μB": {"Fe": 2.08}, "net_spin_moment_μB_per_formula_unit": 3.98}, "list_of_orders": [{"order": "parallel spins", "energy_meV_per_magnetic_atom": 0}, {"order": "spins opposed in none of the Fe–Fe pairs at 2.38 Å and all at 4.61 Å", "energy_meV_per_magnetic_atom": 9.0}, {"order": "spins opposed in 1/4 of the Fe–Fe pairs at 2.38 Å and all at 4.61 Å", "energy_meV_per_magnetic_atom": 115}, {"order": "spins opposed in 1/4 of the Fe–Fe pairs at 2.38 Å and none at 4.61 Å", "energy_meV_per_magnetic_atom": 137}, {"order": "spins opposed in all of the Fe–Fe pairs at 2.38 Å and none at 4.61 Å", "energy_meV_per_magnetic_atom": 443}]}, "structure": {"cell": {"a": 3.369, "c": 9.214}, "sites": [["Hf", "2a", 0, 0, 0], ["Fe", "4d", 0, 0.5, 0.25], ["B", "4e", 0, 0, 0.4039]], "relaxed_in": "r²SCAN", "starting_structure": "a calculated one, made by putting other elements into a structure from the Materials Project or the Crystallography Open Database and relaxing it with the learned potential PET-OMat"}, "ground_state": {"method": "r²SCAN", "program": "dft", "energy_above_hull_meV_per_atom": 76}, "notes_on_the_results": {"notes": ["By their coarse meshes of k-points, the list's energies can be several meV off.", "The magnetic order is undecided, since the lowest states are too close to rank with confidence. One of them has opposed spins and no net moment, and the values are for another.", "This is the lowest state found from 16 collinear starts. The list's distances and energies, per Fe, are from rougher runs with fewer k-points, on the structure relaxed from parallel spins. With the two compared states relaxed and with the full k-points, the best other state lies 3.0 meV per Fe higher. The list leaves out further states, from +185 up."]}}